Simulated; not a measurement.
{"formula": "Rb2CuVS4", "space_group": "Fddd", "property": "large polarons", "method": {"name": "r²SCAN+rVV10, by Fröhlich's model and Feynman's solution of it, from the band masses, the Born charges and the vibrations at Γ, with the response to a field in r²SCAN", "program": "dft", "known_error": "In our tests on six simple semiconductors and halides, the electrons' coupling lay within 20% of the value that follows from measurements in five (listed by Devreese, arXiv:cond-mat/0004497) and was half of it in CuCl (whose measured phonon we took from memory), and holes, edges of d or f bands and compounds of Pb, Bi or Po weren't tested."}, "notes": ["Masses are in electron masses, at the polar phonons' energy from each band edge, and α is the Fröhlich coupling. The model leaves out short-range forces, which can trap a carrier whatever its α.", "Here k is in the reciprocal vectors of the cell that is given.", "The remaining notes are on the crystal's structure and ground state.", "r²SCAN+rVV10 puts Cu's and Ag's filled d levels too high, so such a compound's gap is typically 0.6 to 1.1 eV too narrow, and can close."], "caution": "Some of these results are doubtful; see the notes after them.", "values": {"electron_frohlich_coupling": null, "electron_polaron_binding_meV": null, "electron_polaron_mass_m_e": null, "hole_frohlich_coupling": 3.97, "hole_polaron_binding_meV": 81, "hole_polaron_mass_m_e": 7.3, "mean_longitudinal_polar_phonon_meV": 20}, "structure": {"origin_choice": 2, "cell": {"a": 5.405, "b": 13.221, "c": 23.186}, "sites": [["Rb", "16g", 0.125, 0.125, 0.4462], ["Cu", "8a", 0.125, 0.125, 0.125], ["V", "8b", 0.125, 0.125, 0.625], ["S", "32h", 0.1073, 0.2801, 0.9286]], "relaxed_in": "r²SCAN+rVV10", "starting_structure": "a measured one from the Crystallography Open Database"}, "ground_state": {"method": "r²SCAN+rVV10", "program": "dft", "energy_above_hull_meV_per_atom": 0, "magnetic_order": "none"}, "notes_on_the_results": {"notes": ["ε∞ is 4.53 and ε₀ is 6.95, and 1/ε∞ − 1/ε₀, as a mean over directions, is 0.0791. The longitudinal polar modes that screen most lie between 12 and 61 meV. One mean stands for them only roughly.", "Electrons, at a point near k = (0, 0, 0.5): the conductivity mass is 3.7, and α uses ⟨√m⟩² = 4.2. Summed over the polar modes, α is 4.74, and with a mean phonon of 20 meV the length √(ħ/2mω) is 6.8 Å. The polaron is bound by 99.3 meV, and its mass is 22. With the band's anisotropy, the coupling adds to the polaron's mass, to first order, as α = 6.33 would in a round band. By direction and band, the masses run from about 1.9 to 32 or more, so one mass stands for them only roughly. The polaron's mass is unsure, since at so strong a coupling it rises steeply with any error in α, and the carrier may trap itself. None of these numbers for the electrons counts as a value, since in some directions their band turns back short of the energy at which its mass is fitted, so that the fitted masses jump from one direction to the next.", "Holes, at a point near k = (0.51, 0, 0.26): the conductivity mass is 1.9, and α uses ⟨√m⟩² = 2.8. Summed over the polar modes, α is 3.97, and with a mean phonon of 19 meV the length √(ħ/2mω) is 8.3 Å. The polaron is bound by 81.3 meV, and its mass is 7.3. With the band's anisotropy, the coupling adds to the polaron's mass, to first order, as α = 5.35 would in a round band. By direction and band, the masses run from about 0.82 to 36 or more, so one mass stands for them only roughly.", "Each band within 0.12 eV of an edge is calculated out to 0.4 Å⁻¹ from it, and interpolated smoothly between the calculated directions. The conductivity mass is from the carriers' mean squared speed in those bands, by Boltzmann's weights. Their kT is set to two fifths of the phonons' energy, so that a parabolic band's current would be carried at that energy.", "For the coupling and the range of masses, a band is taken as a parabola in each direction, which understates α and the polaron's mass where it flattens further out. Where it doesn't reach the phonons' energy, the parabola is fitted where it comes nearest to that, and is rough. In the coupling, a split-off band counts by its Boltzmann factor at 300 K, or is left out if it's over 0.04 eV away and flat in some direction. A polaron's mass is the conductivity mass times the factor that Feynman's whole solution gives for the ellipsoid that best fits its band.", "With so narrow a calculated gap, ε∞ and a light band's mass can be far off, and the polarons' values with them."]}, "run_times": {"this_property": ["r²SCAN+rVV10 finite-difference Γ-point phonons with their ground state (16 atoms, 40 k-points): 64 s on 16 vCPUs (AMD EPYC).", "r²SCAN DFPT permittivity and Born charges with their ground state (16 atoms, 40 k-points, further k-points of its own for the field's response): 20 s on 16 vCPUs (AMD EPYC).", "r²SCAN+rVV10 single point with band energies, 2 runs (16 atoms, 20 k-points): 16 s (bands at 105 k-points) and 19 s (bands at 197 k-points) on 16 vCPUs.", "r²SCAN+rVV10 single point with band energies (16 atoms, 20 k-points, bands at 1 k-point): 12 s on 4 vCPUs (Intel Xeon).", "r²SCAN+rVV10 single point with band energies (16 atoms, 20 k-points, bands at 197 k-points): 59 s on 4 vCPUs (Intel Xeon).", "Together these used 36 vCPU-minutes."]}}